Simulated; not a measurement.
{"formula": "C14H20N2O10", "space_group": "P-1", "property": "effective masses", "method": {"name": "r²SCAN+rVV10 without spin–orbit coupling or phonons, as the bare bands' conductivity masses, averaged over each edge's carriers at 300 K", "program": "The DFT code and BoltzTraP2 26.3.1"}, "notes": ["A carrier's mass is the harmonic mean over directions.", "The distance to the next band is the least at one k-point, among the states within 0.1 eV of the edge.", "Values are capped at 50 mₑ. A heavier mass is only rough, and the interpolation's noise can make it far too light.", "Coordinates of k are in the reciprocal axes of the conventional cell.", "The remaining notes are on the crystal's structure and ground state.", "In a crystal of molecules, the gap in r²SCAN+rVV10 was typically 35 to 45% narrower than by G₀W₀ in our tests."], "caution": "Some of these results are doubtful; see the notes after them.", "structure": {"cell": {"a": 4.985, "b": 8.177, "c": 9.688, "alpha": 78.17, "beta": 88.42, "gamma": 84.03}, "sites": [["C", "2i", 0.0488, 0.3307, 0.498], ["C", "2i", 0.159, 0.613, 0.4199], ["C", "2i", 0.2138, 0.4425, 0.4156], ["C", "2i", 0.244, 0.155, 0.2541], ["C", "2i", 0.4035, 0.6213, 0.1209], ["C", "2i", 0.4696, 0.2132, 0.3284], ["C", "2i", 0.431, 0.4903, 0.7592], ["H", "2i", 0.0787, 0.197, 0.5002], ["H", "2i", 0.0619, 0.9716, 0.228], ["H", "2i", 0.1793, 0.439, 0.12], ["H", "2i", 0.2257, 0.9365, 0.9367], ["H", "2i", 0.2885, 0.1217, 0.8796], ["H", "2i", 0.2817, 0.7051, 0.3609], ["H", "2i", 0.2662, 0.5564, 0.809], ["H", "2i", 0.3399, 0.4088, 0.7012], ["H", "2i", 0.3455, 0.8095, 0.731], ["H", "2i", 0.4973, 0.1348, 0.4343], ["O", "2i", 0.0995, 0.2536, 0.1676], ["O", "2i", 0.182, 0.0343, 0.8619], ["O", "2i", 0.2143, -0.005, 0.2884], ["O", "2i", 0.2037, 0.5588, 0.0718], ["O", "2i", 0.4586, 0.7634, 0.0682], ["N", "2i", 0.4217, 0.3881, 0.3319]], "relaxed_in": "r²SCAN+rVV10", "starting_structure": "a measured one from the Crystallography Open Database"}, "values": {"electron_mass_mₑ": 8.4, "electron_masses_by_direction_mₑ": {"at 2° from a": 3.0, "at 9° from c": "over 50", "at 9° from the normal to the ac plane": "over 50"}, "electron_density_of_states_mass_mₑ": 9.5, "effective_density_of_conduction_states_at_300_K_per_cm3": 7.3e+20, "conduction_bottom_at": "Γ", "distance_to_the_next_conduction_band_eV": 0.15, "hole_mass_mₑ": 9.0, "hole_masses_by_direction_mₑ": {"at 4° from [1−10]": 3.8, "at 23° from [110]": 17, "normal to the ab plane": "over 50"}, "hole_density_of_states_mass_mₑ": 8.8, "effective_density_of_valence_states_at_300_K_per_cm3": 6.5e+20, "valence_top_at": "zone-boundary point k = (0, 0.5, 0.5)", "distance_to_the_next_valence_band_eV": 1.43}, "ground_state": {"method": "r²SCAN+rVV10", "program": "dft", "energy_above_hull_meV_per_atom": 168, "magnetic_order": "none"}, "notes_on_the_results": {"notes": ["Electrons, whose edge lies at Γ: 3.00 mₑ at 2° from a, 66 at 9° from c and 130 at 9° from the normal to the ac plane, with a harmonic mean of 8.41. Their density-of-states mass, with all bands and valleys, is 9.47 mₑ. At the edge's own wavevector, the next band lies 0.59 eV higher. Among the states within 0.1 eV of the edge, that vertical distance falls to about 0.15 eV.", "Holes, whose edge lies at the zone-boundary point k = (0, 0.5, 0.5): 3.79 mₑ at 4° from [1−10], 17.3 at 23° from [110] and 99 normal to the ab plane, with a harmonic mean of 9.04. Their density-of-states mass, with all bands and valleys, is 8.80 mₑ. At the edge's own wavevector, the next band lies 1.78 eV lower. Among the states within 0.1 eV of the edge, that vertical distance falls to about 1.43 eV.", "HSE06 puts the valence top at zone-boundary point k = (0.5, 0, 0.5), so the holes' masses may differ from these.", "The remaining notes are on the crystal's structure and ground state.", "Its volume ends 8% smaller than in the measured structure from which it began. The calculation leaves out thermal and zero-point expansion."], "on_the_method": {"known_error": "We have no test on crystals of molecules or on bands as narrow as its electrons' and holes', whose masses depend strongly on the functional, and whose real carriers often hop as small polarons."}}, "run_times": {"this_property": ["r²SCAN+rVV10 single point with band energies, 5 runs (46 atoms, 24 k-points): from 11 s (bands at 69 k-points) to 28 s (bands at 320 k-points) on 16 vCPUs (AMD EPYC), summing to 98 s.", "BoltzTraP2, band interpolation and Boltzmann transport (46 atoms, 4 bands, 397 irreducible k-points): 6 s on 4 vCPUs (AMD EPYC).", "Together these used 27 vCPU-minutes."]}}